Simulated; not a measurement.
{"formula": "Ba2Pd4PtBi3", "space_group": "P-4m2", "property": "Bader charges", "method": {"name": "r²SCAN+rVV10, with Bader's analysis of the density", "program": "our DFT code", "known_error": "In our tests on over 100 crystals, our DFT code's and VASP's mean charges of an element differed by 0.01 e in the median, and by about 0.3 e at most, in perchlorates, where our DFT code's match a calculation with all the electrons."}, "notes": ["Sites are numbered by element in the order of the structure's list, and are given only where an element's atoms differ by 0.05 e or more.", "A Bader charge is not an oxidation state: in a salt it's usually smaller, and in an alloy it also counts how the atoms share the space.", "Our own script averages the atoms' charges, and gives any maximum of the density on a bond between two like atoms of a non-metal or metalloid to those atoms.", "Electrons between the atoms, as in an electride, count as an atom's unless the density has a maximum there.", "The values leave out spin–orbit coupling."], "structure": {"cell": {"a": 4.732, "c": 10.966}, "sites": [["Ba", "2g", 0, 0.5, 0.2599], ["Pd", "1a", 0, 0, 0], ["Pd", "1b", 0.5, 0.5, 0], ["Pd", "2g", 0, 0.5, 0.6242], ["Pt", "1c", 0.5, 0.5, 0.5], ["Bi", "1d", 0, 0, 0.5], ["Bi", "2g", 0, 0.5, 0.8735]], "relaxed_in": "r²SCAN+rVV10", "starting_structure": "a calculated one from the Alexandria database"}, "values": {"mean_charges_e": {"Ba": 1.29, "Pd": -0.51, "Pt": -0.7, "Bi": 0.06}, "charges_of_unlike_sites_e": {"Bi1": 0.16, "Bi2": 0.01}, "mean_basin_volumes_Å3": {"Ba": 26.1, "Pd": 22.1, "Pt": 25.0, "Bi": 26.7}}, "ground_state": {"method": "r²SCAN+rVV10", "program": "our DFT code", "energy_above_hull_meV_per_atom": 78, "magnetic_order": "none"}, "run_times": {"this_property": ["Our DFT code, r²SCAN+rVV10 single point with Bader charges (10 atoms, 384 k-points): 94 s on 4 vCPUs (Intel Xeon)."]}}